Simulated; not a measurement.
{"property": "binding of a point defect to a dislocation", "host": "ZnTe", "host_structure": "zinc-blende", "dislocation": "perfect screw dislocation", "burgers_vector": "1/2⟨110⟩, 4.32 Å long", "line": "⟨110⟩", "form": "another bonding, which relaxed from the start 'glide set, reconstructed with a double period'", "defect": "Ga in place of Zn", "series": ["Substitutes for Zn, and its vacancy, at the perfect screw dislocation (glide set) in ZnTe, by defect", "Ga in place of Zn at the dislocations of ZnTe, by dislocation"], "definition": "The defect's energy in the perfect crystal less that at its best place found at the core, each over the same cell without it, so that a positive value means attraction. The defect is defined by the atoms added and removed, and may take any shape. The main value has the Fermi level at the middle of each method's own gap, and on each side the charge that HSE06 makes stable there, among those found. The cores' own bands keep their filling.", "cell": "A periodic cell of 576 atoms, 17.3 Å long along the line, has two straight dislocations of opposite sign. Each lies 21 Å from the nearest other, and the cell was strained to cancel its mean stress, except along the line. They were begun undissociated, and the cell is too small for widely split partials. One dislocation takes the defect.", "method": "Plane-wave PAW DFT in our DFT code, at 0 K, with no vibrations or spin–orbit coupling. Every run has a cutoff of 330 eV (the middle of its fade, and below the program's default for many elements), with our DFT code's larger frozen core for Te, and Gaussian smearing of 0.01 eV. r²SCAN relaxed the structures, at its own lattice. The values in HSE06 and a dielectric-dependent r²SCAN hybrid (12.7% exact exchange, which is 1/ε∞ in r²SCAN) are single points on those. Each supercell's energy follows our DFT code's search for lower electronic states, magnetic ones included. The reference is a perfect supercell of 576 atoms with the same length along the line. Forces are under 0.02 eV/Å, at the k-point (¼, ¼, ¼). Charged cells have Kumagai and Oba's correction, with r²SCAN's static permittivity (a mean of 10.5), and the two cells are aligned by the potential at the atoms farthest from the cores. A charge counts only where our own test finds its carriers bound to the defect, and not spread through the cell or along a core. A carrier that only a hybrid's own relaxation would trap is missed.", "search": "At the core the learned potential PET-MAD made 56 relaxations, from unlike sites and from random leaps. At each charge of the main search another learned potential relaxed 35 starts. DFT relaxed 24 structures: the lowest of those and some sites picked for their strain or bonding, and at other charges its own lowest and some with a bond opened. The perfect crystal was searched likewise, with 10 in DFT.", "known_errors": "This kind of calculation missed its small check against measurements. In Si, r²SCAN binds neutral O 44% and neutral B 90% more strongly than measured, and neutral Au 53% more weakly, though measurements average over sites. A weaker check of sites, mostly against images of nitride alloys, passed with 9 of 10: in eight cases in GaN, AlN and diamond (four from one experiment) r²SCAN puts the solute on the observed side of the core, as its size alone would, and in GaN it picks the dislocation that gathers more Al, but not the one that gathers more Mg. Binding energies in other hosts, and the charge levels, are unchecked. In 15 repeats, a cell with 1.8 times the atoms changed r²SCAN's binding by 0.025 eV (3%) on average, and by up to 0.08 eV (20%) for a charged dopant in GaAs. In 5, a longer line changed it by 0.016 eV (1%) on average. In 29 random cases, two searches from different seeds, one twice as wide and neither with exchanges of atoms, gave main values within 0.05 eV in 25. For a vacancy and an interstitial in SiC they differed by 0.6 and 0.7 eV (19 and 66%). In 6 cases the energy at some charge differed by over 0.1 eV, so the other charges and the levels are less sure. On 67 bindings in 14 semiconductors, r²SCAN in VASP differed by 0.024 eV (2%) on average, and at most by 0.18 eV (43%), for Cu in InP. That leaves out five in which VASP ended in another spin state, and those in which it gave no value. In 58 tests of r²SCAN, PBEsol and RPBE on small cells, these settings gave forces within 0.5% of those at 600 eV with the default cores.", "doubts": ["Some of these results are doubtful; see the notes after them."], "charge": {"at_the_core": 1, "in_the_perfect_crystal": 1}, "binding_energy_eV": {"r²SCAN": 0.27, "HSE06": 0.27, "dielectric-dependent r²SCAN hybrid": 0.28}, "agreement": "All find attraction. They span 0.01 eV, or 4% of their mean size.", "by_charge": {"+1": {"r²SCAN at the core": "4 Te at 2.58–2.68 Å, 0.0 μB", "r²SCAN in the perfect crystal": "4 Te at 2.65 Å, 0.0 μB", "binding_eV": {"r²SCAN": 0.27, "HSE06": 0.27}}, "0": {"r²SCAN at the core": "1 Zn + 3 Te at 2.44–2.85 Å, 1.0 μB", "r²SCAN in the perfect crystal": "4 Te at 2.78 Å, 1.0 μB", "binding_eV": {"r²SCAN": 0.96, "HSE06": 0.87}}, "−1": {"r²SCAN at the core": "1 Zn + 3 Te at 2.40–2.85 Å, 0.0 μB", "r²SCAN in the perfect crystal": "6 Te + 3 Zn at 2.84–3.53 Å, 0.0 μB", "binding_eV": {"r²SCAN": 1.64, "HSE06": 1.57}}, "−3": {"r²SCAN at the core": "changes the other dislocation's bonds, probably by passing carriers to it", "r²SCAN in the perfect crystal": "leaves electrons in a band"}}, "charge_levels": {"about": "Transitions between the charges that count, in eV above the perfect crystal's valence edge, so with no shallow, hydrogen-like ones. HSE06 has only the charges that r²SCAN makes stable, or nearly so, in or near its gap, at the core or in the crystal. The core's are given only within the window in which the clean core stays neutral, as judged by the clean array's bands and by opening or forming a bond to trap two carriers, with like trials of one. Here it's narrowed by a deeper trap, which separate runs found by relaxing a guest's charged form without the guest.", "r²SCAN": {"crystal's_gap": 1.8, "in_the_perfect_crystal": {"+1/−1": 1.49}, "window": [0.12, 1.45], "at_the_core": {"+1/−1": 0.8}, "binding_eV_with_the_Fermi_level_at_the_window's_ends": [0.27, 1.56]}, "HSE06": {"crystal's_gap": 2.24, "in_the_perfect_crystal": {"+1/−1": 1.8}, "window": [0.3, 1.84], "at_the_core": {"+1/−1": 1.15}, "binding_eV_with_the_Fermi_level_at_the_window's_ends": [0.27, 1.57]}}, "by_place": {"about": "r²SCAN's binding at each unlike place that it relaxed, with the charge +1 there and in the perfect crystal.", "columns": ["x from the core's middle (Å)", "y", "the clean site's volume (% over the crystal's)", "nearest atoms", "binding (eV)"], "rows": [[4.4, -3.4, 0.1, "4 Te at 2.58–2.68 Å", 0.27], [0.6, -3.4, 1.4, "4 Te at 2.61–2.69 Å", 0.14], [2.2, 0.2, 0.4, "4 Te at 2.62–2.74 Å", 0.08], [10.6, -10.4, 0.2, "4 Te at 2.65–2.66 Å", 0.01, "between the dislocations"], [-2.3, 3.9, -1.7, "4 Te at 2.63–2.67 Å", -0.05], [-0.8, 0.2, 12.7, "4 Te at 2.55–2.84 Å", -0.07], [-1.0, 0.3, 12.7, "1 Zn + 3 Te at 2.49–2.87 Å", -0.32]]}, "structures_in_r²SCAN": {"about": "Of the main states. Atoms are given in Å from the guest, with z along the line, and at the core y normal to {111}. The crystal's nearest neighbours are 2.65 Å apart. A Löwdin charge depends on its basis, and suits only a comparison of the two places.", "clean_core": {"period_ang": 4.32, "in_8.65_ang_of_line": {"rings_of_3_4_5_or_7_atoms": {}, "atoms_without_their_four_usual_neighbours": {"Te bonded to 3 Zn": 2, "Zn bonded to 3 Te": 2}}, "shortest_and_longest_bonds_ang": {"Zn–Te": [2.5, 2.8]}, "least_and_greatest_bond_angle_deg": [86, 134]}, "at_the_core": {"ang_from_the_core's_middle": 5.6, "clean_site's_Voronoi_volume_percent_over_the_crystal's": 0.1, "clean_site's_neighbours": {"Te": 4}, "electron's_potential_energy_at_the_clean_site_over_the_far_atoms'_eV": 0.09, "nearest_atoms": "4 Te at 2.58–2.68 Å", "ang_off_its_site": 0.1, "host_atoms_that_moved_over_0.3_bonds": 1, "Lowdin_charge_e": -0.03, "moment_added_to_the_cell_muB": 0.0, "charge_correction_eV": 0.06, "atoms": ["Ga 0.00 0.00 0.00", "Te -0.10 2.53 0.48", "Te 1.25 -0.91 -2.14", "Te -2.52 -0.85 -0.33", "Te 1.21 -0.89 2.22", "Zn -1.42 3.47 -1.58", "Zn -3.78 0.17 1.81", "Zn 3.74 0.06 -1.91", "Zn 2.34 3.51 0.56", "Zn -0.07 0.04 -4.30", "Zn 1.22 -3.56 2.12", "Zn -2.52 -3.51 -0.32", "Zn 1.22 -3.58 -2.20", "Zn -0.07 0.07 4.40", "Zn 3.72 0.06 2.40", "Zn -3.79 0.12 -2.58", "Te -0.07 2.64 -3.85"]}, "in_the_perfect_crystal": {"nearest_atoms": "4 Te at 2.65 Å", "ang_off_its_site": 0.0, "host_atoms_that_moved_over_0.3_bonds": 0, "Lowdin_charge_e": -0.01, "moment_added_to_the_cell_muB": 0.0, "charge_correction_eV": 0.07, "atoms": ["Ga 0.00 0.00 0.00", "Te 0.00 2.65 0.00", "Te -2.50 -0.88 0.00", "Te 1.25 -0.88 2.17", "Te 1.25 -0.88 -2.17", "Zn 3.79 0.02 -2.15", "Zn 3.79 0.02 2.15", "Zn -1.27 3.53 2.21", "Zn -1.27 3.53 -2.21", "Zn -2.48 -3.58 0.00", "Zn 1.24 -3.58 -2.15", "Zn -3.76 0.02 2.21", "Zn 1.24 -3.58 2.15", "Zn 2.55 3.53 0.00", "Zn -3.76 0.02 -2.21", "Zn -0.03 0.02 -4.36", "Zn -0.03 0.02 4.36"]}}, "notes_on_the_results": {"doubts": ["Atoms over two bonds from the defect moved by up to 1.2 Å, so the core has shifted or been rebuilt, and the value holds for one defect in each 17 Å of line."]}, "run_times": ["r²SCAN relaxation of the host alone in the dipole's cell, with a search for lower electronic states, in our DFT code (576 atoms): 56 s on one H100.", "a search of a defect's sites and shapes, with the learned potential PET-MAD, 2 runs (576 atoms): 231 to 303 s each on 16 vCPUs (AMD EPYC 9755).", "r²SCAN relaxation of the defect in the dipole's cell, with a search for lower electronic states, in our DFT code, 24 runs (576 atoms): 56 to 160 s each on one H100.", "relaxations with a learned potential, and not DFT, 8 runs (576 atoms): 2 to 8 s each on one shared H100.", "r²SCAN relaxation of the host after the guest has left, in the dipole's cell, with a search for lower electronic states, in our DFT code, 4 runs (576 atoms): 55 to 72 s each on one H100.", "HSE06 single point of the defect in the dipole's cell, with a search for lower electronic states, in our DFT code, 3 runs (576 atoms): 136 to 141 s each on one H100.", "HSE06 single point of the host alone in the dipole's cell, with a search for lower electronic states, in our DFT code (576 atoms): 124 s on one H100.", "r²SCAN relaxation of carriers that the clean core traps, in the dipole's cell, with a search for lower electronic states, in our DFT code, 8 runs (576 atoms): 65 to 171 s each on one H100.", "HSE06 single point of carriers that the clean core traps, in the dipole's cell, with a search for lower electronic states, in our DFT code (576 atoms): 128 s on one H100.", "dielectric-dependent r²SCAN hybrid single point of the defect in the dipole's cell, with a search for lower electronic states, in our DFT code (576 atoms): 191 s on one H100.", "dielectric-dependent r²SCAN hybrid single point of the host alone in the dipole's cell, with a search for lower electronic states, in our DFT code (576 atoms): 191 s on one H100.", "r²SCAN relaxation of the host alone in the perfect supercell, with a search for lower electronic states, in our DFT code (576 atoms): 49 s on one H100.", "r²SCAN relaxation of the defect in the perfect supercell, with a search for lower electronic states, in our DFT code, 10 runs (576 atoms): 56 to 172 s each on one H100.", "HSE06 single point of the defect in the perfect supercell, with a search for lower electronic states, in our DFT code, 3 runs (576 atoms): 129 to 135 s each on one H100.", "HSE06 single point of the host alone in the perfect supercell, with a search for lower electronic states, in our DFT code (576 atoms): 127 s on one H100.", "dielectric-dependent r²SCAN hybrid single point of the defect in the perfect supercell, with a search for lower electronic states, in our DFT code (576 atoms): 179 s on one H100.", "dielectric-dependent r²SCAN hybrid single point of the host alone in the perfect supercell, with a search for lower electronic states, in our DFT code (576 atoms): 191 s on one H100."]}